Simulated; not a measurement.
{"material": "amorphous Bi₁₀Te₉₀ oxide", "family": "optical oxide films and glasses", "design": {"base": "Te", "second": "Bi", "second_percent": 10, "third": null, "third_percent": 0, "fourth": null, "fourth_percent": 0}, "nominal_atomic_percent": {"Bi": 3.39, "O": 66.1, "Te": 30.51}, "method": "One cell of this glass, which learned potentials quenched from the melt and DFT then relaxed. One cell's values scatter about the glass's. Springs kept the hot anions from pairing. So fast a quench leaves more disorder than a real glass has, and the composition may really crystallise or unmix. VASP then calculated the cells in r²SCAN+rVV10 at one k-point, without spin. A cell counts as relaxed if no force is over 0.15 eV/Å. A learned potential proposes how the ions follow a strain or a field, and directions in which it slides are pinned. That can leave one cell's modulus a fifth too high. The moduli are Voigt's averages, an upper bound. Neighbours are counted within 1.32 times the cation's usual distance to its three nearest anions, and their means are over the cations. The mean bond length averages each kind of bond's median. The formation energy is from the elements' crystals and molecules, whose runs had their own cutoff and k-meshes, with no correction. The electrons' responses are plain r²SCAN's. The spectrum is of independent electrons on a finer mesh, with the empty bands raised by HSE06's shift. Tauc's line is fitted where α is 30,000 to 200,000 per cm, and no gap is given where it ends well below the cells' lowest transitions. The index is at 633 nm, from ε∞ in a finite field, with that spectrum's dispersion.", "check_against_measurements": {"summary": "Against measurements on dense films and bulk glasses of oxides and oxynitrides, this method's mean error, and its root-mean-square error in a change, were: density 1% low and 5% (45 cases); Young's modulus 18% low and 21% (29 cases); index 1% high and 3% (34 cases); dielectric constant κ 3% low and 37% (76 cases); Tauc gap 13% low and 23% (31 cases, and 1 with no value). Over amorphous materials of all sorts, they were 1% high and 2% for 50 bond lengths, and 1% high and 13% for 53 coordination numbers. No formation energy or thermal conductivity was compared.", "properties": {"density": {"bar": "met", "least_change_taken_as_resolved": "12%"}, "Young's modulus": {"bar": "missed, with an error in a change of 21% (23% among films), against a bar of 11% and 64% for predicting no change", "least_change_taken_as_resolved": "26%"}, "refractive index": {"bar": "missed, with an error in a change of 4.1% among films, against a bar of 3.5% and 19% for predicting no change", "least_change_taken_as_resolved": "7%"}, "dielectric constant κ": {"bar": "missed, with an error in a change of 37% (45% among films), against a bar of 15% and 90% for predicting no change", "least_change_taken_as_resolved": "57%"}, "Tauc gap": {"bar": "missed, with an error in a change of 23%, against a bar of 9% and 39% for predicting no change", "least_change_taken_as_resolved": "26%"}, "mean bond length": {"bar": "missed, with an error in a change of 2.7% among films, against a bar of 2% and 22% for predicting no change", "least_change_taken_as_resolved": "4%"}, "mean coordination number": {"bar": "missed, with an error in a change of 13% (15% among films), against a bar of 10% and 69% for predicting no change", "least_change_taken_as_resolved": "17%"}}}, "atoms_in_the_cell": {"Bi": 4, "O": 66, "Te": 30}, "density_g_per_cm3": 5.928, "youngs_modulus_gpa": 49.856, "mean_coordination": 4.147, "mean_bond_length_angstrom": 2.015, "formation_energy_ev_per_atom": -1.12, "static_dielectric_constant": 24.025, "refractive_index": 2.22, "tauc_gap_ev": 3.532, "bulk_modulus_gpa": 28.632, "shear_modulus_gpa": 20.605, "electronic_dielectric_constant": 4.624, "hse06_gap_between_levels_at_gamma_ev": 3.707, "failures": [], "structure_from_the_learned_potential": {"cubic_cell_side_angstrom": 11.511, "positions_angstrom": {"Bi": [[4.848, 8.354, 0.325], [1.316, 8.968, 1.47], [9.788, 10.822, 6.572], [5.214, 5.089, 1.436]], "O": [[8.342, 1.219, 7.368], [10.569, 1.8, 10.809], [4.309, 6.373, 10.491], [0.658, 4.121, 0.737], [6.502, 1.266, 5.227], [2.998, 7.228, 1.051], [9.236, 5.717, 10.22], [11.105, 5.041, 3.281], [9.692, 0.265, 1.849], [6.863, 4.701, 2.814], [4.753, 10.692, 5.241], [7.955, 9.912, 8.926], [4.502, 10.098, 7.696], [2.594, 2.416, 10.798], [4.442, 5.095, 3.625], [3.24, 6.771, 5.553], [10.38, 6.473, 7.829], [3.734, 9.895, 1.389], [1.87, 3.805, 3.423], [2.997, 4.613, 1.283], [8.121, 3.348, 0.575], [3.954, 1.442, 6.336], [7.941, 0.651, 10.487], [4.085, 4.193, 6.141], [3.103, 4.839, 8.527], [10.676, 9.266, 1.763], [6.315, 7.576, 2.102], [1.833, 2.662, 7.158], [11.258, 0.901, 6.966], [6.061, 6.279, 5.652], [1.353, 5.238, 5.332], [2.494, 9.355, 5.941], [4.18, 8.601, 3.809], [8.474, 9.151, 3.029], [8.734, 8.217, 6.84], [3.634, 7.667, 8.117], [6.237, 4.548, 9.77], [8.909, 8.038, 0.17], [2.759, 0.185, 9.092], [10.502, 7.239, 5.216], [0.485, 6.782, 1.113], [7.105, 7.369, 9.465], [7.278, 2.124, 2.874], [4.04, 9.636, 10.243], [7.055, 10.202, 6.382], [9.277, 0.661, 4.906], [11.442, 4.295, 9.461], [1.154, 11.387, 1.77], [8.649, 6.091, 4.144], [11.442, 2.255, 2.497], [11.411, 9.573, 8.278], [1.432, 1.216, 4.672], [4.618, 0.961, 2.423], [6.472, 10.04, 11.425], [8.883, 3.25, 9.273], [10.221, 10.495, 10.811], [10.36, 4.533, 5.99], [11.442, 9.897, 5.336], [0.95, 7.017, 9.262], [9.147, 5.548, 1.589], [5.987, 10.3, 2.859], [5.031, 0.918, 10.738], [1.165, 9.156, 10.782], [5.245, 3.027, 1.019], [1.196, 7.765, 4.043], [6.891, 3.577, 7.179]], "Te": [[4.613, 6.062, 8.694], [6.961, 3.034, 8.977], [6.402, 11.046, 9.893], [1.572, 0.73, 6.442], [11.3, 0.379, 2.957], [8.441, 3.746, 2.408], [2.476, 6.09, 3.94], [8.203, 2.037, 5.686], [10.05, 6.631, 2.926], [7.135, 8.692, 7.687], [11.141, 8.546, 9.799], [9.776, 0.493, 9.75], [0.693, 8.266, 5.841], [6.721, 8.629, 3.575], [0.209, 3.816, 4.638], [3.676, 2.994, 7.58], [9.957, 3.897, 10.785], [3.093, 0.653, 10.925], [1.863, 5.841, 0.179], [9.051, 9.994, 1.204], [7.822, 6.648, 11.073], [5.715, 4.592, 5.036], [1.792, 2.932, 1.664], [0.495, 5.522, 8.137], [5.596, 0.184, 6.615], [2.969, 9.603, 8.708], [4.198, 8.501, 5.761], [6.197, 1.467, 1.439], [4.055, 10.676, 3.13], [9.209, 6.152, 6.186]]}}, "structure_relaxed_by_dft": {"cubic_cell_side_angstrom": 11.702, "positions_angstrom": {"Bi": [[4.946, 8.45, 0.291], [1.347, 9.086, 1.436], [10.006, 10.983, 6.649], [5.258, 5.151, 1.566]], "O": [[8.584, 1.182, 7.455], [10.492, 1.792, 10.595], [4.402, 6.552, 10.591], [0.669, 4.262, 0.703], [6.674, 1.089, 5.329], [3.091, 7.413, 1.009], [9.776, 5.916, 10.721], [11.109, 5.238, 3.418], [9.946, 0.267, 1.769], [6.931, 4.829, 2.988], [4.853, 10.817, 5.375], [8.021, 10.046, 9.153], [4.558, 10.247, 7.818], [2.755, 2.516, 10.921], [4.451, 5.141, 3.707], [3.284, 6.923, 5.656], [10.648, 6.617, 8.009], [3.883, 9.978, 1.441], [1.733, 4.01, 3.412], [3.001, 4.784, 1.361], [8.155, 3.732, 0.633], [4.089, 1.467, 6.481], [7.986, 0.655, 10.537], [4.098, 4.243, 6.254], [3.039, 5.002, 8.655], [10.85, 9.415, 1.786], [6.155, 7.467, 2.159], [1.875, 2.672, 7.195], [11.476, 0.872, 7.0], [6.117, 6.23, 5.722], [1.359, 5.396, 5.383], [2.522, 9.523, 6.058], [4.191, 8.73, 3.938], [8.554, 8.661, 2.995], [8.878, 8.382, 7.004], [3.561, 7.875, 8.289], [6.082, 4.596, 9.69], [9.076, 8.325, 0.053], [2.959, 0.232, 9.299], [10.669, 7.435, 5.431], [0.604, 6.929, 1.149], [7.701, 7.325, 9.458], [7.516, 2.272, 2.932], [4.142, 9.786, 10.409], [7.137, 10.289, 6.595], [9.401, 0.553, 4.973], [11.579, 4.313, 9.538], [1.176, 11.559, 1.777], [8.759, 6.292, 4.415], [11.648, 2.302, 2.404], [11.629, 9.606, 8.43], [1.432, 1.291, 4.712], [5.083, 0.759, 2.487], [6.585, 10.268, 11.67], [8.859, 3.792, 9.365], [10.227, 10.671, 11.082], [10.585, 4.739, 6.148], [11.66, 10.049, 5.416], [0.994, 7.031, 9.425], [9.109, 5.937, 1.806], [6.216, 10.143, 2.958], [5.195, 0.969, 10.95], [1.133, 9.238, 10.94], [5.281, 3.028, 1.287], [1.226, 7.92, 4.167], [6.952, 3.458, 7.225]], "Te": [[4.518, 6.209, 8.776], [7.027, 3.147, 9.069], [6.398, 11.214, 10.12], [1.594, 0.78, 6.458], [11.52, 0.439, 2.904], [8.557, 4.032, 2.453], [2.49, 6.294, 4.055], [8.335, 1.934, 5.75], [10.046, 6.962, 3.15], [7.299, 8.793, 7.918], [11.399, 8.51, 9.897], [9.748, 0.308, 9.8], [0.719, 8.436, 5.961], [6.788, 8.397, 3.638], [0.117, 4.058, 4.699], [3.716, 2.988, 7.636], [10.116, 3.946, 10.83], [3.231, 0.773, 11.111], [1.945, 5.979, 0.203], [9.298, 10.187, 1.124], [8.162, 6.811, 11.209], [5.715, 4.574, 5.101], [1.742, 3.098, 1.719], [0.523, 5.56, 8.262], [5.733, 0.077, 6.741], [3.06, 9.819, 8.882], [4.222, 8.694, 5.882], [6.468, 1.598, 1.496], [4.342, 10.731, 3.14], [9.397, 6.337, 6.411]]}}, "run_times": ["melt and quench on the learned potential PET-MAD-S 1.6 (with VASP's single points, to correct its pressure), 6 runs (98 to 103 atoms): 9,676 to 9,956 s each on 4 vCPUs (AMD EPYC).", "r²SCAN+rVV10 relaxation in VASP, 6 runs (98 to 103 atoms): 822 to 3,404 s each on 16 vCPUs (AMD EPYC).", "r²SCAN response to a field in VASP, 4 runs (98 to 100 atoms): 1,854 to 2,362 s each on 16 vCPUs (AMD EPYC).", "r²SCAN response to a field in VASP (again, by damped steps, as the Born charges had missed their sum rule) (100 atoms): 1,324 s on 16 vCPUs (Intel Xeon).", "r²SCAN+rVV10 force constants in VASP, 4 runs (98 to 100 atoms): 715 to 1,127 s each on 16 vCPUs (AMD EPYC).", "r²SCAN+rVV10 elastic constants in VASP, 6 runs (98 to 103 atoms): 1,045 to 1,799 s each on 16 vCPUs (AMD EPYC, Intel Xeon).", "HSE06 levels in VASP, 4 runs (98 to 100 atoms): 269 to 386 s each on 16 vCPUs (AMD EPYC).", "r²SCAN optical spectrum in VASP, 4 runs (98 to 100 atoms): 501 to 1,006 s each on 16 vCPUs (AMD EPYC)."]}